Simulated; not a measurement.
{"formula": "La4Pb3", "space_group": "I-43d", "property": "Bader charges", "method": {"name": "r²SCAN, with Bader's analysis of the density", "program": "our DFT code", "known_error": "In our tests on over 100 crystals, our DFT code's and VASP's mean charges of an element differed by 0.01 e in the median, and by about 0.3 e at most, in perchlorates, where our DFT code's match a calculation with all the electrons."}, "notes": ["A Bader charge is not an oxidation state: in a salt it's usually smaller, and in an alloy it also counts how the atoms share the space.", "Our own script averages the atoms' charges, and gives any maximum of the density on a bond between two like atoms of a non-metal or metalloid to those atoms.", "Electrons between the atoms, as in an electride, count as an atom's unless the density has a maximum there.", "The values leave out spin–orbit coupling."], "values": {"mean_charges_e": {"La": 1.37, "Pb": -1.83}, "mean_basin_volumes_Å3": {"La": 26.9, "Pb": 45.8}}, "structure": {"cell": {"a": 9.932}, "sites": [["La", "16c", 0.068, 0.068, 0.068], ["Pb", "12a", 0.375, 0, 0.25]], "relaxed_in": "r²SCAN", "starting_structure": "a measured one from the Crystallography Open Database"}, "ground_state": {"method": "r²SCAN", "program": "our DFT code", "energy_above_hull_meV_per_atom": 0, "magnetic_order": "none"}, "notes_on_the_results": {"notes": ["The remaining notes are on the crystal's structure and ground state.", "Spin–orbit coupling takes the ground state's density of states at the Fermi level from 0.05 to 0.00 per eV per atom."]}, "run_times": {"this_property": ["Our DFT code, r²SCAN single point with Bader charges (14 atoms, 6×6×6 k-mesh): 45 s on 4 vCPUs (AMD EPYC)."]}}